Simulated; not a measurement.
{"formula": "EuPdGa3", "space_group": "Cmcm", "property": "relaxed structure and formation energy", "method": {"name": "r²SCAN", "program": "dft", "known_error": "On alloys and other crystals with few anions or none in our tests, it missed measured formation enthalpies by 0.05 eV per atom and volumes by 1.5% on average. Its competing phases and elements may have used one too. Put on one zero, their energies agreed within 0.13 meV per atom in nine of ten, but about one magnetic run in fifty ended in another state."}, "notes": ["A learned potential took the relaxation's first steps, and DFT finished it. No distortion of lower symmetry was looked for, except any that an order of spins or orbitals brings, so the crystal may be unstable against one.", "The hull is built from a list of measured and predicted phases of these elements, in the same method. Most of those were relaxed by a learned potential and then loosely by DFT, which in a few left the potential's cell as it was.", "In our tests the cohesive energies of 22 transition metals missed by 0.4 eV per atom on average, and a compound carries its elements' errors in proportion.", "The states at the Fermi level are averaged over about 0.1 eV.", "A label such as Ga1 counts that element's sites, in the structure's order.", "r²SCAN puts Eu's filled 4f levels too high, which narrows the gap of a compound of divalent Eu or closes it, and its volume can be 5% too small.", "r²SCAN can choose the wrong magnetic order in a metal."], "caution": "Some of these results are doubtful; see the notes after them.", "structure": {"cell": {"a": 6.381, "b": 10.347, "c": 5.882}, "sites": [["Eu", "4c", 0, 0.2331, 0.25], ["Pd", "4c", 0, 0.9026, 0.25], ["Ga", "4c", 0, 0.663, 0.25], ["Ga", "8e", 0.2833, 0, 0]], "relaxed_in": "r²SCAN", "before_relaxation": {"source": "a calculated one from the Materials Project", "space_group": "Cmcm", "cell": {"a": 6.39, "b": 10.321, "c": 5.917}, "sites": [["Eu", "4c", 0, 0.2336, 0.25], ["Pd", "4c", 0, 0.9028, 0.25], ["Ga", "4c", 0, 0.6627, 0.25], ["Ga", "8e", 0.2826, 0, 0]]}}, "values": {"formation_energy_eV_per_atom": -0.717, "energy_above_hull_meV_per_atom": 0, "cohesive_energy_eV_per_atom": 3.68, "band_gap_eV": 0.0, "states_at_fermi_level_per_eV_per_atom": 0.4, "unenhanced_sommerfeld_coefficient_mJ_per_K2_per_mol_of_atoms": 0.93, "density_g_per_cm3": 8.0, "volume_Å3_per_atom": 19.41, "magnetic_order": "antiferromagnetic", "kind_of_order_is_decided_in_this_method": true, "net_moment_μB_per_formula_unit": 0.0, "dimensions_of_bonding": 3, "is_polar": false, "nearest_neighbours_Å": {"Pd–Ga": 2.48, "Eu–Ga": 3.13}, "neighbours": {"Eu": "12 Ga at 3.13 to 3.42 Å and 5 Pd (2 at 3.26, 1 at 3.42 and 2 at 3.64 Å)", "Pd": "5 Ga (1 at 2.48 and 4 at 2.54 Å), 5 Eu (2 at 3.26, 1 at 3.42 and 2 at 3.64 Å) and 2 Pd at 3.56 Å", "Ga1": "1 Pd at 2.48 Å, 4 Ga at 2.63 Å and 4 Eu (2 at 3.13 and 2 at 3.27 Å)", "Ga2": "2 Pd at 2.54 Å, 5 Ga (2 at 2.63, 1 at 2.77 and 2 at 2.94 Å) and 4 Eu (2 at 3.35 and 2 at 3.42 Å)"}, "lowest_mixture_of_other_formulas": [{"formula": "Eu2Pd3Ga5", "space_group": "Ibam", "share_of_atoms": 0.5, "formation_energy_eV_per_atom": -0.759, "structure_is_by_analogy": true}, {"formula": "Eu2PdGa7", "space_group": "P4mm", "share_of_atoms": 0.5, "formation_energy_eV_per_atom": -0.604, "structure_is_by_analogy": true}], "energy_above_that_mixture_meV_per_atom": -35}, "measured": ["The measured magnetic order is antiferromagnetic, by magnetic susceptibility, at low temperature (Seidel et al., Zeitschrift für Naturforschung B, 2014).", "The measured Néel temperature is 23 K, by magnetic susceptibility (Seidel et al., Zeitschrift für Naturforschung B, 2014).", "The measured valence of the f ion is 2.00, by Mössbauer spectroscopy (Seidel et al., Zeitschrift für Naturforschung B, 2014).", "A real order can be non-collinear, or repeat over a longer distance than any of the few arrangements that are calculated."], "notes_on_the_results": {"notes": ["The formation energy is relative to distorted bcc Eu (antiferromagnetic in r²SCAN), fcc Pd (ferromagnetic in r²SCAN, unlike the real metal; the moments lower it by about 10 meV per atom) and α-Ga.", "Learned potentials relaxed some other structures of this formula and put them higher, and DFT didn't calculate them, so one may still be lower. The nearest is in space group I-4m2, and is estimated to lie about 45 meV per atom higher.", "The relaxed crystal is itself among the listed phases, one from the Materials Project, and the Materials Project or the COD lists a sample in its space group."]}, "run_times": {"relaxation_and_ground_state": ["r²SCAN single point, 6 runs (10 atoms, spin-polarised): from 16 s (48 k-points) to 43 s (240 k-points, light settings) on 4 vCPUs (AMD EPYC), summing to 3.0 min.", "r²SCAN single point, 10 runs (spin-polarised): from 13 s (10 atoms, 288 k-points, light settings) to 30 s (20 atoms, 120 k-points, light settings) on 16 vCPUs (AMD EPYC), summing to 3.7 min.", "r²SCAN relaxation, 2 runs (10 atoms, spin-polarised): 20 s (192 k-points, 5 steps) and 62 s (448 k-points, 4 steps) on 16 vCPUs (AMD EPYC).", "r²SCAN single point with band energies (10 atoms, 448 k-points, bands at 211 k-points, spin-polarised): 49 s on 16 vCPUs (AMD EPYC).", "Together these used 1.8 vCPU-hours."]}}